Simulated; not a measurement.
{"formula": "LiInSnO4", "space_group": "Imma", "property": "refractive index and optical absorption", "method": {"name": "r²SCAN by independent particles, moved to HSE06's gap, without excitons, local fields, phonons or spin–orbit coupling", "program": "dft", "known_error": "In our tests on 54 crystals with direct gaps over 1.2 eV, it missed the refractive index measured below the gap by 3% on average, while Abbe numbers were about a quarter too high, and absorption near the edge was often only half the measured."}, "notes": ["The onsets share the error of HSE06's gap. In our tests on 31 oxides and halides of Zn, Cd, Ga, In, Ge, Sn or Sb, HSE06's gap was nearly always narrower than the measured one, by 0.55 eV on average.", "The remaining notes are on the crystal's structure and ground state.", "The gap in r²SCAN is typically 20 to 30% too narrow, by our tests."], "structure": {"cell": {"a": 6.255, "b": 6.363, "c": 8.957}, "sites": [["Li", "4e", 0, 0.25, 0.6116], ["In", "4a", 0, 0, 0], ["Sn", "4c", 0.25, 0.25, 0.25], ["O", "8h", 0, 0.0292, 0.2453], ["O", "8i", 0.2346, 0.25, 0.0195]], "relaxed_in": "r²SCAN", "starting_structure": "a calculated one from the Alexandria database"}, "values": {"refractive_index_at_long_wavelengths": 1.84, "electronic_permittivity": 3.38, "refractive_index_at_589_nm": 1.87, "refractive_index_at_589_nm_by_polarisation": {"along a": 1.88, "along b": 1.86, "along c": 1.87}, "birefringence_at_long_wavelengths": 0.015, "birefringence_at_589_nm": 0.016, "abbe_number": 36, "onset_of_direct_absorption_at_1_per_μm_eV": 4.57, "onset_above_band_gap_eV": 0.69, "onset_of_direct_absorption_at_10_per_μm_eV": 5.0, "direct_absorption_at_589_nm_per_μm": 0, "efficiency_of_an_ideal_solar_cell_0.5_μm_thick_by_direct_absorption_percent": 0.0}, "ground_state": {"method": "r²SCAN", "program": "dft", "energy_above_hull_meV_per_atom": 29, "magnetic_order": "none"}, "notes_on_the_results": {"notes": ["Every transition is moved up by 0.99 eV, which makes the least direct gap 3.89 eV, as in HSE06. That is also its band gap, to within 0.02 eV.", "The transition across r²SCAN's least direct gap, at Γ, is forbidden or nearly so: its Kane energy 2|p|²/m is under 0.01 eV. The first transition at that point whose mean Kane energy is 1 eV or more lies 0.68 eV higher.", "Direct absorption that is under 1 per μm, but can still matter in a thick piece, begins at the least direct gap of 3.89 eV.", "Some polarisation reaches 1 per μm at 4.55 eV, and at 4.63 eV all of them do, a spread of 0.08 eV. By axis, it is first reached at 4.55 eV along a, 4.63 eV along b and 4.63 eV along c.", "Up to 11 eV, the mean ε₂, smoothed by 0.1 eV, has a peak of 4.0 at 9.7 eV."]}, "run_times": {"this_property": ["HSE06 single point (14 atoms, 4×4×4 k-mesh): 13 s on 16 vCPUs (Intel Xeon).", "r²SCAN single point with independent-particle optics (14 atoms, 5×5×5 k-mesh, 94 bands, k·p interpolation between the k-points): 69 s on 4 vCPUs (Intel Xeon).", "r²SCAN single point with independent-particle optics (14 atoms, 5×5×5 k-mesh, 1 k-point for the optics, 22 empty bands): 12 s on 4 vCPUs (Intel Xeon).", "Together these used 8.9 vCPU-minutes."]}}